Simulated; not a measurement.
{"series": "A free film of tetragonal (P4₂/nmc) Hf0.5Zr0.5O2 with (112) faces, 8 layers of cations thick, at its crystal's own lattice, with n × (HF taken up) on each face of the cell", "what_changes": "the number n", "about": "These values are gathered from the members' own records, and the series may have further members that aren't given here. A pair of members is compared in the methods that have both. The methods disagree on it if two put it in opposite orders, each by more than any stated margin, and it's otherwise too close to tell if one is within that margin. Signs are counted likewise. A percentage is null where the mean size is within the margin. Agreement between methods doesn't show that they're right.", "quantities": [{"quantity": "the mean surface energy of its two faces, against free HF at 0 K, in J/m²", "methods_and_checks": ["Single points, in VASP unless another code is named, on r²SCAN+rVV10 structures that the learned potential PET-MAD searched, at 0 K with static nuclei. One-shot HSE06 is HSE06's energy and levels on r²SCAN+rVV10's orbitals, without self-consistency. It hasn't been checked against measurements. A search with twice the effort, from another seed, found a lower form, by over 0.02 J/m², in 3 of 34 films with an ending or moved ions that keep their phase. The largest gain was 0.09 J/m², or 8% of their mean surface energy. The records give the forms so found, but a film with no such start may have missed as much."], "members": [{"member": "n = 1", "note": "A film that we count as having left this phase is 0.15 J/m² lower in r²SCAN+rVV10. Any faces with which it leaves its phase are passed over, so its faces needn't be those that it has at other thicknesses.", "r²SCAN+rVV10": 0.677, "r²SCAN": 0.445, "PBEsol": 0.415, "LDA": 0.566, "one-shot HSE06": 0.343, "HSE06": 0.342}, {"member": "n = 3", "note": "A film that we count as having left this phase is 0.21 J/m² lower in r²SCAN+rVV10. Any faces with which it leaves its phase are passed over, so its faces needn't be those that it has at other thicknesses.", "r²SCAN+rVV10": -0.95, "r²SCAN": -1.055, "PBEsol": -0.947, "LDA": -1.138, "one-shot HSE06": -0.92}], "agreement": {"margin": 0.02, "all methods": {"on_each_member's_sign": {"agree": 2, "disagree": 0}, "on_each_pair's_order": {"agree": 1, "disagree": 0}}, "r²SCAN against r²SCAN+rVV10": {"on_each_member's_sign": {"agree": 2, "disagree": 0}, "on_each_pair's_order": {"agree": 1, "disagree": 0}, "mean_difference": -0.169, "mean_absolute_difference_as_percent_of_the_mean_size": 20.7, "mean_absolute_difference_in_changes_between_members_as_percent_of_their_mean_size": 7.8}, "PBEsol against r²SCAN+rVV10": {"on_each_member's_sign": {"agree": 2, "disagree": 0}, "on_each_pair's_order": {"agree": 1, "disagree": 0}, "mean_difference": -0.13, "mean_absolute_difference_as_percent_of_the_mean_size": 16.3, "mean_absolute_difference_in_changes_between_members_as_percent_of_their_mean_size": 16.3}, "LDA against r²SCAN+rVV10": {"on_each_member's_sign": {"agree": 2, "disagree": 0}, "on_each_pair's_order": {"agree": 1, "disagree": 0}, "mean_difference": -0.15, "mean_absolute_difference_as_percent_of_the_mean_size": 18.4, "mean_absolute_difference_in_changes_between_members_as_percent_of_their_mean_size": 4.7}, "one-shot HSE06 against r²SCAN+rVV10": {"on_each_member's_sign": {"agree": 2, "disagree": 0}, "on_each_pair's_order": {"agree": 1, "disagree": 0}, "mean_difference": -0.152, "mean_absolute_difference_as_percent_of_the_mean_size": 22.4, "mean_absolute_difference_in_changes_between_members_as_percent_of_their_mean_size": 22.4}}}, {"quantity": "the film's energy over the compound's usual crystal, against free HF at 0 K, in meV per cation", "methods_and_checks": ["Single points, in VASP unless another code is named, on r²SCAN+rVV10 structures that the learned potential PET-MAD searched, at 0 K with static nuclei. One-shot HSE06 is HSE06's energy and levels on r²SCAN+rVV10's orbitals, without self-consistency. It hasn't been checked against measurements. A search with twice the effort, from another seed, found a lower form, by over 0.02 J/m², in 3 of 34 films with an ending or moved ions that keep their phase. The largest gain was 0.09 J/m², or 8% of their mean surface energy. The records give the forms so found, but a film with no such start may have missed as much."], "members": [{"member": "n = 1", "note": "A film that we count as having left this phase is 0.15 J/m² lower in r²SCAN+rVV10. Any faces with which it leaves its phase are passed over, so its faces needn't be those that it has at other thicknesses.", "r²SCAN+rVV10": 288.5, "r²SCAN": 241.3, "PBEsol": 225.4, "LDA": 246.6, "one-shot HSE06": 224.2, "HSE06": 222.6}, {"member": "n = 3", "note": "A film that we count as having left this phase is 0.21 J/m² lower in r²SCAN+rVV10. Any faces with which it leaves its phase are passed over, so its faces needn't be those that it has at other thicknesses.", "r²SCAN+rVV10": -176.9, "r²SCAN": -187.9, "PBEsol": -164.2, "LDA": -240.9, "one-shot HSE06": -137.4}], "agreement": {"margin": 3.0, "all methods": {"on_each_member's_sign": {"agree": 2, "disagree": 0}, "on_each_pair's_order": {"agree": 1, "disagree": 0}}, "r²SCAN against r²SCAN+rVV10": {"on_each_member's_sign": {"agree": 2, "disagree": 0}, "on_each_pair's_order": {"agree": 1, "disagree": 0}, "mean_difference": -29.1, "mean_absolute_difference_as_percent_of_the_mean_size": 12.5, "mean_absolute_difference_in_changes_between_members_as_percent_of_their_mean_size": 7.8}, "PBEsol against r²SCAN+rVV10": {"on_each_member's_sign": {"agree": 2, "disagree": 0}, "on_each_pair's_order": {"agree": 1, "disagree": 0}, "mean_difference": -25.2, "mean_absolute_difference_as_percent_of_the_mean_size": 16.3, "mean_absolute_difference_in_changes_between_members_as_percent_of_their_mean_size": 16.3}, "LDA against r²SCAN+rVV10": {"on_each_member's_sign": {"agree": 2, "disagree": 0}, "on_each_pair's_order": {"agree": 1, "disagree": 0}, "mean_difference": -53.0, "mean_absolute_difference_as_percent_of_the_mean_size": 22.8, "mean_absolute_difference_in_changes_between_members_as_percent_of_their_mean_size": 4.7}, "one-shot HSE06 against r²SCAN+rVV10": {"on_each_member's_sign": {"agree": 2, "disagree": 0}, "on_each_pair's_order": {"agree": 1, "disagree": 0}, "mean_difference": -12.4, "mean_absolute_difference_as_percent_of_the_mean_size": 22.3, "mean_absolute_difference_in_changes_between_members_as_percent_of_their_mean_size": 22.3}}}, {"quantity": "the film's gap, in eV", "methods_and_checks": ["Single points, in VASP unless another code is named, on r²SCAN+rVV10 structures that the learned potential PET-MAD searched, at 0 K with static nuclei. One-shot HSE06 is HSE06's energy and levels on r²SCAN+rVV10's orbitals, without self-consistency. The crystals' ionisation energies in HSE06, one-shot or self-consistent, against 9 from photoemission on oxides and GaN: 7% off on average (our mark is 10%), and 3 are too large in size; the changes between them are 71% off (mark 50%), and 24 of 27 go the right way. This missed our marks. A search with twice the effort, from another seed, found a lower form, by over 0.02 J/m², in 3 of 34 films with an ending or moved ions that keep their phase. The largest gain was 0.09 J/m², or 8% of their mean surface energy. The records give the forms so found, but a film with no such start may have missed as much. With hydrogen on the faces, the levels depend on which of several nearly tied arrangements is lowest. In 33 of our first 94 watered films with several forms, those within 0.1 eV of each other differed by over 0.5 eV in the vacuum's step, and by up to 1.9 eV, or 30% of an ionisation energy. One-shot gaps are wider than self-consistent ones by 10% in TiO2, 32% in CeO2, and within 5% of them in our other compounds that had both."], "members": [{"member": "n = 1", "note": "A film that we count as having left this phase is 0.15 J/m² lower in r²SCAN+rVV10. Any faces with which it leaves its phase are passed over, so its faces needn't be those that it has at other thicknesses.", "r²SCAN+rVV10": 4.47, "one-shot HSE06": 5.74, "HSE06": 5.62}, {"member": "n = 3", "note": "A film that we count as having left this phase is 0.21 J/m² lower in r²SCAN+rVV10. Any faces with which it leaves its phase are passed over, so its faces needn't be those that it has at other thicknesses.", "r²SCAN+rVV10": 4.85, "one-shot HSE06": 6.11}], "agreement": {"margin": 0.05, "all methods": {"on_each_member's_sign": {"agree": 2, "disagree": 0}, "on_each_pair's_order": {"agree": 1, "disagree": 0}}, "one-shot HSE06 against r²SCAN+rVV10": {"on_each_member's_sign": {"agree": 2, "disagree": 0}, "on_each_pair's_order": {"agree": 1, "disagree": 0}, "mean_difference": 1.27, "mean_absolute_difference_as_percent_of_the_mean_size": 27.1, "mean_absolute_difference_in_changes_between_members_as_percent_of_their_mean_size": 2.6}}}, {"quantity": "the crystal's ionisation energy through the film's faces, as their mean, in eV", "methods_and_checks": ["Single points, in VASP unless another code is named, on r²SCAN+rVV10 structures that the learned potential PET-MAD searched, at 0 K with static nuclei. One-shot HSE06 is HSE06's energy and levels on r²SCAN+rVV10's orbitals, without self-consistency. The crystals' ionisation energies in HSE06, one-shot or self-consistent, against 9 from photoemission on oxides and GaN: 7% off on average (our mark is 10%), and 3 are too large in size; the changes between them are 71% off (mark 50%), and 24 of 27 go the right way. This missed our marks. A search with twice the effort, from another seed, found a lower form, by over 0.02 J/m², in 3 of 34 films with an ending or moved ions that keep their phase. The largest gain was 0.09 J/m², or 8% of their mean surface energy. The records give the forms so found, but a film with no such start may have missed as much. With hydrogen on the faces, the levels depend on which of several nearly tied arrangements is lowest. In 33 of our first 94 watered films with several forms, those within 0.1 eV of each other differed by over 0.5 eV in the vacuum's step, and by up to 1.9 eV, or 30% of an ionisation energy. One-shot gaps are wider than self-consistent ones by 10% in TiO2, 32% in CeO2, and within 5% of them in our other compounds that had both."], "members": [{"member": "n = 1", "note": "A film that we count as having left this phase is 0.15 J/m² lower in r²SCAN+rVV10. Any faces with which it leaves its phase are passed over, so its faces needn't be those that it has at other thicknesses.", "r²SCAN+rVV10": 8.68, "one-shot HSE06": 9.39, "HSE06": 9.47}, {"member": "n = 3", "note": "A film that we count as having left this phase is 0.21 J/m² lower in r²SCAN+rVV10. Any faces with which it leaves its phase are passed over, so its faces needn't be those that it has at other thicknesses.", "r²SCAN+rVV10": 7.21, "one-shot HSE06": 7.92}], "agreement": {"margin": 0.05, "all methods": {"on_each_member's_sign": {"agree": 2, "disagree": 0}, "on_each_pair's_order": {"agree": 1, "disagree": 0}}, "one-shot HSE06 against r²SCAN+rVV10": {"on_each_member's_sign": {"agree": 2, "disagree": 0}, "on_each_pair's_order": {"agree": 1, "disagree": 0}, "mean_difference": 0.71, "mean_absolute_difference_as_percent_of_the_mean_size": 8.9, "mean_absolute_difference_in_changes_between_members_as_percent_of_their_mean_size": 0.0}}}, {"quantity": "the mean surface stress, in N/m", "methods_and_checks": ["Single points, in VASP unless another code is named, on r²SCAN+rVV10 structures that the learned potential PET-MAD searched, at 0 K with static nuclei. One-shot HSE06 is HSE06's energy and levels on r²SCAN+rVV10's orbitals, without self-consistency. It hasn't been checked against measurements. A search with twice the effort, from another seed, found a lower form, by over 0.02 J/m², in 3 of 34 films with an ending or moved ions that keep their phase. The largest gain was 0.09 J/m², or 8% of their mean surface energy. The records give the forms so found, but a film with no such start may have missed as much."], "members": [{"member": "n = 1", "note": "A film that we count as having left this phase is 0.15 J/m² lower in r²SCAN+rVV10. Any faces with which it leaves its phase are passed over, so its faces needn't be those that it has at other thicknesses.", "r²SCAN+rVV10": 0.43}, {"member": "n = 3", "note": "A film that we count as having left this phase is 0.21 J/m² lower in r²SCAN+rVV10. Any faces with which it leaves its phase are passed over, so its faces needn't be those that it has at other thicknesses.", "r²SCAN+rVV10": 1.03}]}]}